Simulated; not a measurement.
{"formula": "Ba2TaOS3", "space_group": "Immm", "property": "Bader charges", "method": {"name": "r²SCAN, with Bader's analysis of the density", "program": "our DFT code", "known_error": "In our tests on over 100 crystals, our DFT code's and VASP's mean charges of an element differed by 0.01 e in the median, and by about 0.3 e at most, in perchlorates, where our DFT code's match a calculation with all the electrons."}, "notes": ["Sites are numbered by element in the order of the structure's list, and are given only where an element's atoms differ by 0.05 e or more.", "A Bader charge is not an oxidation state: in a salt it's usually smaller, and in an alloy it also counts how the atoms share the space.", "Our own script averages the atoms' charges, and gives any maximum of the density on a bond between two like atoms of a non-metal or metalloid to those atoms.", "Electrons between the atoms, as in an electride, count as an atom's unless the density has a maximum there.", "The values leave out spin–orbit coupling."], "values": {"mean_charges_e": {"Ba": 1.47, "Ta": 2.26, "O": -1.28, "S": -1.31}, "charges_of_unlike_sites_e": {"S1": -1.25, "S2": -1.34}, "mean_basin_volumes_Å3": {"Ba": 25.2, "Ta": 12.1, "O": 14.2, "S": 28.1}}, "structure": {"cell": {"a": 4.041, "b": 4.905, "c": 16.25}, "sites": [["Ba", "4i", 0, 0, 0.3537], ["Ta", "2a", 0, 0, 0], ["O", "2b", 0, 0.5, 0.5], ["S", "2d", 0.5, 0, 0.5], ["S", "4i", 0, 0, 0.1581]], "relaxed_in": "r²SCAN", "starting_structure": "a calculated one from the Alexandria database"}, "ground_state": {"method": "r²SCAN", "program": "our DFT code", "energy_above_hull_meV_per_atom": 74, "magnetic_order": "none"}, "run_times": {"this_property": ["Our DFT code, r²SCAN single point with Bader charges (7 atoms, 576 k-points): 18 s on 4 vCPUs (AMD EPYC)."]}}